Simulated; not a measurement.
{"material": "amorphous Sb₃₉As₂₂Te₃₉", "nominal_atomic_percent": {"As": 22.0, "Sb": 39.0, "Te": 39.0}, "how_its_cells_were_made": "A learned potential (a NEP) cooled 6 melts of about 100 atoms (starting temperature 1200 K) at 0.7 to 2.1 K/ps, under 0.3 GPa, and another, PET-MAD, annealed them. VASP, in r²SCAN+rVV10 without spin, then relaxed each glass's atoms and volume at 0 K. The melts were cooled under a load, which was chosen to bring six trial glasses near their measured densities. So fast a quench leaves more disorder than a real glass has, and the composition may really crystallise or unmix.", "cells": 6, "density": {"method": "The volume that VASP's r²SCAN+rVV10 gave after the learned potential's quench.", "known_error": "It was about 4% under the measured density in 32 chalcogenide glasses and films.", "g_per_cm3": 5.79}, "thermal_conductivity": {"method": "Calculated by the harmonic theory of Allen and Feldman, in r²SCAN+rVV10 without spin, by our plane-wave PAW DFT code. That relaxed each cell's atoms again at its volume, to 0.003 eV/Å, and found its force constants by perturbation theory, at 300 eV and Γ. They were interpolated to 4×4×4 wavevectors, with the long-ranged forces of the Born charges. Those forces are left out in cells 1, 3, 5 and 6, and the levels there are smeared by 0.05 eV. A mode's diffusivity sums its couplings to the others by the heat flux, and we gave that sum's delta function a Gaussian's standard deviation of 0.29 to 0.31 meV, which is four spacings of the lower half of the modes. The modes have Bose–Einstein statistics, and the structure is frozen at every temperature. Anharmonicity, the long free paths of sound waves, any electrons' heat and a film's interfaces are left out.", "known_error": "It usually reads low, and it failed its check on changes. For about 35 chalcogenide glasses and films at room temperature, it gave a median of about 0.75 of the measured value, and 0.6 to 1.15 for eight in ten. Most bulk selenides read about 0.7, as did Ge₂Sb₂Te₅, the best-measured film, while one laboratory's films and two Te-rich glasses mostly read high. It followed the changes among bulk Ge–Ga–Se glasses, but among like tellurides it did worse than assuming none. Other temperatures are unchecked, and many such glasses soften or crystallise below 600 K.", "numerical_tests": "In tests on about ten chalcogenide cells, another k-point moved the value at 300 K by up to 4%, and the recommended 500 eV by about 1% at most. Leaving out the Born charges' forces lowered it by 2 to 6%. VASP's force constants, with our own sum, gave 7% more in one cell. Twice the atoms moved GeSe₂'s by −1 ± 3%.", "cautions": ["Some of these results are doubtful; see the notes after them."], "at_300_k_w_per_m_k": 0.158, "its_standard_error_over_the_cells": 0.007, "by_cell_at_300_k_w_per_m_k": {"1": 0.137, "2": 0.147, "3": 0.154, "4": 0.163, "5": 0.19, "6": 0.155}, "thermal_diffusivity_at_300_k_mm2_per_s": 0.128, "by_temperature_w_per_m_k": {"100 K": 0.148, "150 K": 0.154, "200 K": 0.156, "250 K": 0.157, "300 K": 0.158, "400 K": 0.158, "500 K": 0.159, "600 K": 0.159}, "notes_on_the_results": {"cautions": ["In cells 1, 2, 5 and 6, some interpolated modes away from Γ are imaginary, and are left out.", "Cell 1: Its response to a field was very uneven, or off by over 10% by the program's estimate, so it was run again without the field."]}}, "minimum_thermal_conductivity": {"method": "Cahill and Pohl's formula, for comparison, with the speeds of sound from Voigt's averages of VASP's r²SCAN+rVV10 elastic constants. For those a learned potential proposed how the ions follow a strain.", "known_error": "It reads high. For about 35 chalcogenides, the value at 300 K was a median 1.3 times the measured one, and 1.1 to 2.1 for eight in ten. Such cells' Young's moduli average about 14% under the measured ones, so the speeds are probably a little low.", "longitudinal_and_transverse_speeds_km_per_s": [2.35, 1.26], "at_300_k_w_per_m_k": 0.26, "at_high_temperature_w_per_m_k": 0.27}, "thermodynamics": {"method": "Our harmonic sums over the same r²SCAN+rVV10 modes of our DFT code, at constant volume.", "known_error": "They weren't checked against measurements. They leave out anharmonicity, expansion, the glass transition and the configurational entropy.", "heat_capacity_j_per_g_k": {"100 K": 0.178, "150 K": 0.198, "200 K": 0.207, "250 K": 0.211, "300 K": 0.213, "400 K": 0.216, "500 K": 0.217, "600 K": 0.218}, "vibrational_entropy_at_300_k_j_per_k_and_mole_of_atoms": 47.8, "zero_point_energy_mev_per_atom": 19.3}, "vibrations": {"method": "Our sums over the same harmonic r²SCAN+rVV10 modes and Allen–Feldman diffusivities of our DFT code, with the cells pooled. A participation ratio is 1 where all atoms share a mode's energy equally.", "known_error": "They weren't checked against measurements. In four cells of various glasses, VASP's wavenumbers agreed within about 5 cm⁻¹ (root mean square). So small a cell describes the lowest band poorly, and overstates a localised mode's participation ratio.", "columns": ["per cent of the modes", "their mean diffusivity in mm²/s", "per cent of the conductivity at 300 K", "their mean participation ratio at Γ", "per cent of the infrared intensity at Γ, by the Born charges of cells 2 and 4"], "by_wavenumber_per_cm": {"0 to 20": [3.2, 0.534, 13.7, 0.38, 0.6], "20 to 40": [11.4, 0.293, 26.9, 0.48, 5.0], "40 to 60": [15.4, 0.2, 24.7, 0.48, 8.3], "60 to 80": [14.6, 0.143, 16.6, 0.44, 12.9], "80 to 100": [9.8, 0.092, 7.2, 0.33, 15.7], "100 to 120": [6.5, 0.059, 3.0, 0.19, 14.5], "120 to 140": [7.1, 0.047, 2.6, 0.19, 15.1], "140 to 160": [10.4, 0.036, 2.9, 0.18, 13.4], "160 to 180": [8.7, 0.023, 1.5, 0.15, 6.5], "180 to 200": [6.4, 0.013, 0.6, 0.09, 5.7], "200 to 220": [3.5, 0.006, 0.2, 0.05, 1.1], "220 to 240": [2.2, 0.003, 0.0, 0.04, 1.1], "240 to 260": [0.7, 0.0, 0.0, 0.02, 0.1]}}, "notes_on_the_results": {"remarks": ["3 of the 6 melts showed Bragg peaks at first, and ended amorphous only when cooled again, faster."]}, "run_times": ["r²SCAN+rVV10 relaxation, perturbation theory with a field and Allen–Feldman sums in our DFT code, 3 runs (98 to 102 atoms): 1,110 to 3,232 s each on 16 vCPUs (AMD EPYC).", "r²SCAN+rVV10 relaxation, perturbation theory and Allen–Feldman sums in our DFT code, 4 runs (98 to 102 atoms): 928 to 3,052 s each on 16 vCPUs (AMD EPYC)."]}